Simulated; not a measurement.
{"material": "amorphous Al₀.₇Ti₀.₃O₁.₆₅ on monolayer WS₂", "family": "amorphous insulators on monolayer channels", "design": {"channel": "WS2", "host": "Al", "guest": "Ti", "share": 0.3, "nitrogen": 0}, "what": "one periodic stack of amorphous Al₀.₇Ti₀.₃O₁.₆₅ and monolayer WS₂, with two interfaces", "formula": "Al34Ti15W12H8O85S24", "method": "A stack is periodic, with one perfect trigonal prismatic sheet of 12 formula units between the two faces of a film of the insulator. The film was melted and quenched alone by the learned potential PET-MAD, with every mass set to 25 u, and four hydrogens on each face, which extra anions balance (two H₂O in an oxide). Restraints kept it within 21 Å, the anions apart, and each hydrogen on an anion near its face. That potential, with D3's dispersion, laid the sheet on the film and set the stack's height. Then r²SCAN+rVV10 relaxed its atoms for up to about eight steps at Γ, and r²SCAN at one other k-point lined up the sheet and the film's middle by the potentials at their atoms. The insulator's edges are medians over 6 cells of the glass alone, which PET-MAD quenched and r²SCAN relaxed. They are from PBE0 with 1/ε∞ of exact exchange, in one snapshot of PET-MAD's zero-point and 300 K vibrations. The sheet is cut from the 2H crystal, as r²SCAN+rVV10 relaxes that. Its edges are the free sheet's in HSE06, each moved as spin–orbit coupling moves r²SCAN's. The code is our DFT code, but for the crystal, the spin–orbit shifts and the glass's ε∞, which are VASP's.", "check_against_measurements": {"summary": "This method failed its check, against 20 barriers for holes by photoemission on MoS₂ and WS₂ of one or more layers. A change of insulator was 1.31 eV off (root mean square), where 0.5 was allowed and predicting no change gives 1.28. The values were 1.0 eV off, and the worst, one each of TiO₂ and ZnO, 2.5 eV. Three changes of channel on silica were 0.95 eV off, against 0.57. Six conduction edges by internal photoemission were from 0.4 eV too low to 1.4 eV too high. These figures are from before hydrogen was tethered to the anions in the melt. The channel's gap, which the barrier for electrons subtracts, is unchecked, as are the density, the permittivity and the bonds.", "properties": {}}, "caveats": ["The barriers rest on the dipoles of the film's faces, which the potential and the assumed amount of hydrogen set, and the standard errors leave that out. The potential feels no long-range field, and nothing keeps a film unpolarised. So a stack's barriers are for the film's middle, between faces whose own can differ by 2 eV. An insulator that is grown on a sheet may meet it quite differently, and its screening of the sheet's gap isn't included.", "A stack has a gap if r²SCAN gives it over 0.3 eV at its one k-point. The others are averaged in, and the mean is unsound if they are the majority.", "By our own rule, a cell is partly crystallised if its cations' strongest Bragg peak is over half a perfect crystal's. Glassy ones have 0.15 to 0.4 of it, and some lie between.", "The hybrid's gaps of these glasses can miss those of real films by about 2 eV either way. Silica's is 9.9 eV against a measured 8.9 (Afanas'ev and Stesmans, 2000).", "The quick quench leaves defects in some films, such as molecules of water, or silicon with under four anions."], "against_photoemission": "This very pair wasn't compared. In the check's Al₂O₃ on monolayer WS₂, the barrier for holes is 0.32 eV above one group's measured value. This design may miss by another amount.", "this_stack": {"electron_barrier_ev": 0.474, "hole_barrier_ev": 3.506, "r2scan_gap_at_one_k_point_ev": 1.206}, "mean_of_all_stacks": {"electron_barrier_ev": 0.918, "hole_barrier_ev": 3.051, "percent_with_a_gap": 100.0}, "partly_crystallised": false, "strongest_bragg_peak_of_the_cations": 0.208, "closest_pair_across_without_hydrogen": {"atoms": "S–O", "angstrom": 2.95}, "hydrogens_on_no_anion": 0, "oxygens_with_two_or_more_hydrogens": 0, "quench_ps": 14.1, "structure_from_learned_potential": {"lattice_angstrom": [[10.97, 0.0, 0.0], [-5.485, 9.5, 0.0], [0.0, 0.0, 25.859]], "sites_fractional": [["W", 0.1638, 0.6777, 0.0578], ["S", 0.8297, 0.3448, 0.9993], ["S", 0.8304, 0.3434, 0.1189], ["W", 0.3299, 0.0097, 0.0579], ["S", 0.9954, 0.6761, 0.998], ["S", 0.9972, 0.6777, 0.1184], ["W", 0.1623, 0.176, 0.0578], ["S", 0.8286, 0.8426, 0.9981], ["S", 0.8299, 0.8444, 0.1189], ["W", 0.3293, 0.5104, 0.0581], ["S", 0.9954, 0.1765, 0.9977], ["S", 0.9958, 0.1761, 0.1181], ["W", 0.4956, 0.8433, 0.0584], ["S", 0.1627, 0.5098, 0.9976], ["S", 0.1632, 0.5118, 0.1179], ["W", 0.4973, 0.3431, 0.0582], ["S", 0.1629, 0.0099, 0.9976], ["S", 0.1632, 0.0108, 0.1183], ["W", 0.6629, 0.6767, 0.0591], ["S", 0.3303, 0.3434, 0.9977], ["S", 0.33, 0.3432, 0.1176], ["W", 0.8289, 0.0096, 0.0582], ["S", 0.4968, 0.6766, 0.9982], ["S", 0.495, 0.6761, 0.119], ["W", 0.6622, 0.1758, 0.0587], ["S", 0.3302, 0.8436, 0.9973], ["S", 0.3295, 0.8437, 0.1184], ["W", 0.8292, 0.5107, 0.059], ["S", 0.4975, 0.177, 0.9977], ["S", 0.4961, 0.1766, 0.1187], ["W", 0.9963, 0.8438, 0.0582], ["S", 0.6638, 0.5112, 0.9988], ["S", 0.6622, 0.5097, 0.1194], ["W", 0.997, 0.3434, 0.0584], ["S", 0.662, 0.0091, 0.9985], ["S", 0.6631, 0.01, 0.119], ["O", 0.4548, 0.284, 0.7972], ["O", 0.0087, 0.2498, 0.7063], ["O", 0.603, 0.8699, 0.8182], ["O", 0.984, 0.1246, 0.4868], ["O", 0.0025, 0.3684, 0.5536], ["Al", 0.6288, 0.3772, 0.8237], ["O", 0.9443, 0.1138, 0.6026], ["O", 0.026, 0.1822, 0.3021], ["O", 0.2199, 0.8423, 0.6161], ["O", 0.8004, 0.234, 0.3332], ["Al", 0.7599, 0.2652, 0.3969], ["Al", 0.7794, 0.9409, 0.7888], ["Al", 0.7263, 0.4705, 0.5409], ["Al", 0.4023, 0.8819, 0.7193], ["Al", 0.3561, 0.1031, 0.777], ["Ti", 0.5965, 0.7852, 0.6748], ["O", 0.9699, 0.7415, 0.7174], ["Al", 0.7068, 0.7961, 0.2835], ["O", 0.1879, 0.7286, 0.2241], ["Ti", 0.3624, 0.264, 0.5537], ["O", 0.5121, 0.4144, 0.4166], ["O", 0.8481, 0.8298, 0.7945], ["Al", 0.978, 0.7584, 0.5573], ["O", 0.9671, 0.9872, 0.6888], ["O", 0.7599, 0.5265, 0.7886], ["O", 0.6936, 0.9381, 0.6296], ["Ti", 0.9602, 0.5649, 0.4501], ["Al", 0.6719, 0.9806, 0.5664], ["Al", 0.3451, 0.5346, 0.5999], ["O", 0.467, 0.7618, 0.7292], ["Al", 0.0914, 0.5528, 0.5725], ["Ti", 0.7537, 0.3542, 0.6629], ["Ti", 0.171, 0.1847, 0.347], ["O", 0.1567, 0.4997, 0.7463], ["O", 0.3099, 0.1947, 0.4805], ["O", 0.4432, 0.0013, 0.7726], ["O", 0.9773, 0.7218, 0.4206], ["O", 0.0341, 0.6443, 0.5316], ["O", 0.7777, 0.2042, 0.6553], ["Ti", 0.8385, 0.0829, 0.6707], ["Al", 0.887, 0.8024, 0.676], ["O", 0.0613, 0.5703, 0.6402], ["Ti", 0.5326, 0.3576, 0.35], ["Al", 0.0697, 0.4457, 0.6855], ["O", 0.5224, 0.519, 0.3241], ["O", 0.1784, 0.4297, 0.6327], ["O", 0.3875, 0.1493, 0.5964], ["O", 0.0153, 0.4403, 0.2792], ["O", 0.2505, 0.4095, 0.3151], ["Al", 0.082, 0.2837, 0.5915], ["Al", 0.3763, 0.3867, 0.7755], ["O", 0.4161, 0.4142, 0.5987], ["O", 0.521, 0.7369, 0.2958], ["Al", 0.9625, 0.0279, 0.5455], ["O", 0.3862, 0.6015, 0.4069], ["O", 0.4172, 0.4204, 0.7088], ["O", 0.2536, 0.6614, 0.3213], ["Al", 0.0888, 0.736, 0.6663], ["O", 0.9801, 0.3795, 0.8181], ["O", 0.4783, 0.0865, 0.4787], ["Ti", 0.1321, 0.1433, 0.7076], ["O", 0.8776, 0.451, 0.3896], ["O", 0.897, 0.4291, 0.7154], ["O", 0.8022, 0.7539, 0.3365], ["O", 0.4715, 0.9785, 0.6634], ["Al", 0.9001, 0.7071, 0.7813], ["Ti", 0.49, 0.243, 0.4594], ["O", 0.36, 0.2277, 0.332], ["O", 0.7278, 0.1467, 0.5459], ["Al", 0.4795, 0.9304, 0.4861], ["O", 0.2028, 0.2149, 0.6484], ["Al", 0.8726, 0.4276, 0.3186], ["O", 0.7953, 0.6535, 0.532], ["O", 0.4446, 0.5416, 0.8081], ["O", 0.8876, 0.1233, 0.8042], ["O", 0.9567, 0.6218, 0.3001], ["Al", 0.727, 0.7527, 0.5025], ["Al", 0.171, 0.2442, 0.4748], ["O", 0.4779, 0.0064, 0.8844], ["O", 0.5532, 0.6432, 0.4918], ["O", 0.7345, 0.9646, 0.7236], ["O", 0.4859, 0.9159, 0.5557], ["O", 0.8412, 0.0223, 0.3785], ["O", 0.7239, 0.2881, 0.8103], ["O", 0.7709, 0.9104, 0.5362], ["O", 0.0822, 0.9935, 0.3632], ["O", 0.624, 0.4007, 0.8892], ["O", 0.5496, 0.3565, 0.5201], ["O", 0.776, 0.1637, 0.9007], ["O", 0.625, 0.9398, 0.4561], ["O", 0.3022, 0.1322, 0.7148], ["Al", 0.8805, 0.4535, 0.7843], ["Ti", 0.3622, 0.5895, 0.3366], ["Al", 0.8514, 0.2831, 0.5119], ["O", 0.2643, 0.5902, 0.5507], ["O", 0.1622, 0.2481, 0.4063], ["O", 0.2193, 0.7683, 0.7182], ["O", 0.9587, 0.7558, 0.6246], ["Al", 0.4669, 0.9186, 0.8292], ["Al", 0.4664, 0.7008, 0.7937], ["O", 0.7232, 0.6733, 0.2457], ["Al", 0.8443, 0.0994, 0.3183], ["Al", 0.0516, 0.3051, 0.7751], ["O", 0.3305, 0.7388, 0.8148], ["O", 0.1995, 0.99, 0.8074], ["Al", 0.1079, 0.3492, 0.2718], ["Al", 0.1165, 0.6339, 0.2791], ["O", 0.1898, 0.2646, 0.7741], ["O", 0.4665, 0.6847, 0.6287], ["Al", 0.4557, 0.5185, 0.4469], ["O", 0.5901, 0.2457, 0.3953], ["Ti", 0.9279, 0.8441, 0.39], ["O", 0.8098, 0.4194, 0.4924], ["O", 0.7573, 0.9686, 0.2744], ["O", 0.7052, 0.4304, 0.3086], ["Al", 0.7961, 0.6187, 0.293], ["Ti", 0.275, 0.6014, 0.4748], ["Al", 0.8273, 0.2228, 0.8389], ["O", 0.2955, 0.4293, 0.4813], ["O", 0.8256, 0.8458, 0.4467], ["O", 0.038, 0.927, 0.5382], ["O", 0.5782, 0.3028, 0.6822], ["Al", 0.1758, 0.6587, 0.7752], ["O", 0.0978, 0.5216, 0.4518], ["O", 0.1757, 0.235, 0.5485], ["O", 0.0168, 0.6359, 0.7997], ["Ti", 0.3911, 0.9738, 0.6042], ["O", 0.3309, 0.7797, 0.4667], ["O", 0.8278, 0.2136, 0.4471], ["O", 0.1543, 0.3543, 0.2086], ["O", 0.7682, 0.4349, 0.6013], ["Ti", 0.4111, 0.2962, 0.6662], ["Ti", 0.8092, 0.0233, 0.4455], ["O", 0.7059, 0.7113, 0.6813], ["H", 0.5358, 0.5279, 0.2867], ["H", 0.5046, 0.8122, 0.2859], ["H", 0.2215, 0.3267, 0.1993], ["H", 0.1283, 0.7356, 0.1986], ["H", 0.5708, 0.0548, 0.8999], ["H", 0.1503, 0.0201, 0.8299], ["H", 0.7702, 0.2307, 0.9232], ["H", 0.5646, 0.4341, 0.9025]]}, "structure_after_r2scan": {"lattice_angstrom": [[10.97, 0.0, 0.0], [-5.485, 9.5, 0.0], [0.0, 0.0, 25.859]], "sites_fractional": [["W", 0.1586, 0.6918, 0.0575], ["S", 0.8254, 0.3594, 0.998], ["S", 0.8257, 0.3582, 0.1187], ["W", 0.3255, 0.0253, 0.0574], ["S", 0.9914, 0.6917, 0.9971], ["S", 0.9924, 0.6924, 0.1186], ["W", 0.1579, 0.1912, 0.0574], ["S", 0.8247, 0.858, 0.9972], ["S", 0.8256, 0.8589, 0.1188], ["W", 0.325, 0.5253, 0.0578], ["S", 0.9912, 0.1914, 0.9968], ["S", 0.9914, 0.1909, 0.1183], ["W", 0.4913, 0.8577, 0.0583], ["S", 0.1586, 0.525, 0.9968], ["S", 0.1586, 0.526, 0.1182], ["W", 0.493, 0.3581, 0.0574], ["S", 0.1582, 0.0246, 0.9968], ["S", 0.1589, 0.0254, 0.1182], ["W", 0.6584, 0.692, 0.0584], ["S", 0.3256, 0.3586, 0.9969], ["S", 0.3266, 0.3579, 0.1172], ["W", 0.825, 0.0248, 0.0578], ["S", 0.4921, 0.692, 0.9974], ["S", 0.4911, 0.6909, 0.1191], ["W", 0.6582, 0.1909, 0.0581], ["S", 0.3256, 0.8581, 0.9969], ["S", 0.325, 0.8592, 0.1182], ["W", 0.8253, 0.5256, 0.0582], ["S", 0.4927, 0.1914, 0.9967], ["S", 0.4916, 0.1914, 0.1184], ["W", 0.9918, 0.8586, 0.0578], ["S", 0.6595, 0.5269, 0.9977], ["S", 0.6582, 0.5246, 0.1188], ["W", 0.9926, 0.3583, 0.0579], ["S", 0.6567, 0.0227, 0.9979], ["S", 0.6586, 0.0246, 0.1189], ["O", 0.4545, 0.2823, 0.7955], ["O", 0.0065, 0.2481, 0.7053], ["O", 0.602, 0.8708, 0.8173], ["O", 0.9827, 0.1177, 0.4864], ["O", 0.0058, 0.3565, 0.5561], ["Al", 0.6293, 0.3717, 0.8217], ["O", 0.9435, 0.1044, 0.6036], ["O", 0.0277, 0.1804, 0.3027], ["O", 0.2205, 0.8408, 0.6151], ["O", 0.8012, 0.2309, 0.3336], ["Al", 0.7625, 0.2604, 0.3978], ["Al", 0.7797, 0.9389, 0.7887], ["Al", 0.7276, 0.462, 0.5403], ["Al", 0.4019, 0.879, 0.7165], ["Al", 0.3579, 0.1021, 0.7751], ["Ti", 0.5983, 0.781, 0.6748], ["O", 0.9706, 0.7387, 0.7162], ["Al", 0.7073, 0.7931, 0.2858], ["O", 0.2027, 0.7337, 0.2302], ["Ti", 0.3631, 0.2594, 0.5519], ["O", 0.515, 0.4082, 0.4182], ["O", 0.8439, 0.824, 0.7934], ["Al", 0.9805, 0.7513, 0.5561], ["O", 0.9674, 0.9838, 0.6899], ["O", 0.7579, 0.5226, 0.7866], ["O", 0.6933, 0.9331, 0.6298], ["Ti", 0.9638, 0.5569, 0.452], ["Al", 0.6703, 0.9707, 0.5661], ["Al", 0.3479, 0.5331, 0.599], ["O", 0.4662, 0.759, 0.728], ["Al", 0.0918, 0.541, 0.5726], ["Ti", 0.7516, 0.3489, 0.6629], ["Ti", 0.1722, 0.1846, 0.3486], ["O", 0.1571, 0.4987, 0.7458], ["O", 0.3083, 0.1865, 0.4797], ["O", 0.4432, 0.9999, 0.7688], ["O", 0.9836, 0.7164, 0.423], ["O", 0.0369, 0.6359, 0.5317], ["O", 0.773, 0.1983, 0.6552], ["Ti", 0.8376, 0.0793, 0.6704], ["Al", 0.8882, 0.8, 0.675], ["O", 0.0626, 0.5678, 0.6393], ["Ti", 0.5337, 0.3538, 0.3512], ["Al", 0.071, 0.4447, 0.6849], ["O", 0.5226, 0.5144, 0.327], ["O", 0.1832, 0.4313, 0.6329], ["O", 0.3853, 0.1455, 0.5955], ["O", 0.0191, 0.4381, 0.2817], ["O", 0.2529, 0.403, 0.3169], ["Al", 0.0925, 0.271, 0.5979], ["Al", 0.3773, 0.3866, 0.7746], ["O", 0.413, 0.408, 0.5981], ["O", 0.523, 0.7352, 0.3004], ["Al", 0.9658, 0.0232, 0.5456], ["O", 0.3843, 0.5886, 0.4101], ["O", 0.4171, 0.419, 0.7077], ["O", 0.2529, 0.6526, 0.3261], ["Al", 0.0885, 0.7326, 0.665], ["O", 0.9782, 0.3776, 0.8167], ["O", 0.4732, 0.0742, 0.4793], ["Ti", 0.1318, 0.1379, 0.7094], ["O", 0.8798, 0.4461, 0.3912], ["O", 0.8978, 0.4275, 0.7139], ["O", 0.8066, 0.7513, 0.3385], ["O", 0.4728, 0.9757, 0.6606], ["Al", 0.8977, 0.7031, 0.7798], ["Ti", 0.4886, 0.2315, 0.4587], ["O", 0.3597, 0.2214, 0.3357], ["O", 0.7273, 0.1377, 0.5466], ["Al", 0.476, 0.9188, 0.4857], ["O", 0.1957, 0.2134, 0.6488], ["Al", 0.8748, 0.4242, 0.3198], ["O", 0.7984, 0.645, 0.5306], ["O", 0.4447, 0.5418, 0.8067], ["O", 0.8883, 0.1216, 0.8034], ["O", 0.9598, 0.6193, 0.3024], ["Al", 0.7312, 0.7474, 0.5028], ["Al", 0.1696, 0.237, 0.4756], ["O", 0.4664, 0.0194, 0.8767], ["O", 0.5568, 0.6368, 0.4936], ["O", 0.7338, 0.9599, 0.7232], ["O", 0.4846, 0.9049, 0.555], ["O", 0.8359, 0.02, 0.3783], ["O", 0.7221, 0.2822, 0.8049], ["O", 0.7729, 0.9025, 0.5375], ["O", 0.0826, 0.9935, 0.3669], ["O", 0.6376, 0.3885, 0.8873], ["O", 0.5509, 0.3485, 0.519], ["O", 0.7692, 0.169, 0.8989], ["O", 0.6229, 0.9289, 0.4569], ["O", 0.3017, 0.1291, 0.7125], ["Al", 0.8794, 0.4506, 0.7827], ["Ti", 0.3636, 0.5826, 0.3392], ["Al", 0.856, 0.2736, 0.5138], ["O", 0.2661, 0.5859, 0.5502], ["O", 0.1625, 0.2503, 0.4075], ["O", 0.2192, 0.7654, 0.7165], ["O", 0.9597, 0.7534, 0.6233], ["Al", 0.4675, 0.9215, 0.8266], ["Al", 0.4651, 0.7007, 0.7931], ["O", 0.7165, 0.6641, 0.2496], ["Al", 0.8456, 0.0974, 0.3178], ["Al", 0.0508, 0.3041, 0.7743], ["O", 0.33, 0.7402, 0.8136], ["O", 0.1937, 0.9946, 0.8017], ["Al", 0.1124, 0.3482, 0.2727], ["Al", 0.1202, 0.6307, 0.2819], ["O", 0.1904, 0.2652, 0.7725], ["O", 0.4707, 0.6819, 0.6276], ["Al", 0.458, 0.5095, 0.4499], ["O", 0.5923, 0.2397, 0.3964], ["Ti", 0.9337, 0.837, 0.392], ["O", 0.8142, 0.4105, 0.4938], ["O", 0.7601, 0.9648, 0.2746], ["O", 0.7077, 0.4279, 0.3106], ["Al", 0.7993, 0.6156, 0.2949], ["Ti", 0.2751, 0.5922, 0.4748], ["Al", 0.8249, 0.2206, 0.8371], ["O", 0.3004, 0.4197, 0.4858], ["O", 0.8275, 0.8406, 0.4466], ["O", 0.0364, 0.918, 0.5358], ["O", 0.5748, 0.2989, 0.6811], ["Al", 0.1748, 0.6575, 0.7742], ["O", 0.096, 0.5047, 0.4534], ["O", 0.1714, 0.2181, 0.5493], ["O", 0.0154, 0.6337, 0.7984], ["Ti", 0.3915, 0.9699, 0.6017], ["O", 0.3256, 0.7693, 0.4659], ["O", 0.8269, 0.2061, 0.4483], ["O", 0.1647, 0.3657, 0.2103], ["O", 0.7683, 0.4289, 0.6011], ["Ti", 0.4097, 0.2948, 0.6648], ["Ti", 0.8077, 0.0169, 0.445], ["O", 0.7075, 0.7066, 0.6809], ["H", 0.5478, 0.5331, 0.2902], ["H", 0.5027, 0.8074, 0.2892], ["H", 0.2371, 0.3471, 0.1989], ["H", 0.1559, 0.7461, 0.2012], ["H", 0.5524, 0.0715, 0.8963], ["H", 0.1656, 0.0094, 0.8351], ["H", 0.7617, 0.2391, 0.9191], ["H", 0.6103, 0.4451, 0.9069]]}, "definitions": "The barrier for holes is the channel's valence edge less the insulator's, and that for electrons is the insulator's conduction edge less the channel's. By our own rule, the glass's valence edge passes over one filled level for every 20 anions, which in oxides usually puts it 0.2 to 0.7 eV under the highest, and with nitrogen can put it further. Its conduction edge passes over up to as many empty levels that are spread over fewer than ten atoms.", "run_times": ["r²SCAN and HSE06 on the channel in our DFT code, 2 runs (3 to 12 atoms): 22 to 28 s each on 16 vCPUs (AMD EPYC, Intel Xeon).", "melt, quench and vibrations of the glass with PET-MAD, 6 runs (114 atoms): 2,612 to 3,048 s each on 4 vCPUs (AMD EPYC).", "r²SCAN relaxation of the glass in our DFT code, 6 runs (114 atoms): 104 to 600 s each on 16 vCPUs (AMD EPYC, Intel Xeon).", "levels of the glass in our DFT code, once with HSE06 and twice with dielectric-dependent PBE0, 6 runs (114 atoms): 201 to 953 s each on 16 vCPUs (AMD EPYC).", "melt and quench of the film with PET-MAD, 16 runs (142 atoms): 2,264 to 2,552 s each on 4 vCPUs (AMD EPYC).", "relaxation of the sheet on the film with PET-MAD and D3, 16 runs (178 atoms): 269 to 775 s each on 4 vCPUs (AMD EPYC, Intel Xeon).", "r²SCAN+rVV10 relaxation of the stack in our DFT code, 16 runs (178 atoms): 60 to 148 s each on 16 vCPUs (AMD EPYC, Intel Xeon)."]}